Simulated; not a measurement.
{"material": "amorphous SiO₂/largely crystalline HfO₂ with an oxide layer of 50% Mg and 50% Ti", "family": "dipole layers between amorphous silica and largely crystalline hafnia", "design": {"dopant": "Mg", "codopant": "Ti", "share": 50}, "added_cations_1e14_per_cm2": {"Mg": 3.63, "Ti": 3.63}, "method": "Learned potentials made this structure. NEP89 quenched the two films, and PET-MAD relaxed them, and then, with every mass set to 25 u, melted the middle of the stack at 5000 K, held it at 3200 K for 4.5 ps, cooled it to 1400 K in 9 ps and then to 100 K, and relaxed it. r²SCAN at 500 eV (PAW, Γ point, dipole correction) then relaxed it for up to 12 steps, towards 0.12 eV/Å. Atoms tagged 0 stayed where the potentials put them, and those tagged 2 moved as one body. The undoped stacks' and crystalline oxides' values were calculated beforehand in the DFT code, with the same PAW files. A threshold shift is the vacuum step of a blank, which is the same stack with a layer of HfO₂, less this stack's.", "check_against_measurements": "This method missed its check: for six elements, differences between mean shifts were 0.32 V off, where 0.25 was allowed and predicting no change gives 0.44. That supports a large change's direction, and not its size. The other quantities are unchecked. Measured with Ti alone, in other stacks: about +0.25 V for 1 nm of its oxide (Maeng et al., Applied Physics Letters 96, 082905, 2010).", "limits": "There is no silicon channel, gate metal or fixed charge, and the layer was put at the interface by hand. The potentials have no explicit long-range electrostatics. PET-MAD's energies favour large dipoles more than r²SCAN's do, so it probably exaggerates differences between layers. The slab's free faces can set its gap. The melt's height is fixed by an assumed volume for each oxide, which the added thickness mostly repeats.", "note": "This is one small glass. Its step scatters from glass to glass by 0.6 to 1.2 V, depending on the layer, so only the mean of many is a prediction. A state's shares are as the DFT code divides it among the atoms, and another division would give other shares.", "zero_of_the_shifts": "The blank only adds HfO₂ to HfO₂, which should shift nothing, yet its vacuum step lies 0.26 ± 0.05 V from that of the stack with no layer, for an unknown cause. So the zero of these shifts is unsure by about that much, and those from the blank were mostly more negative than the measured ones. This layer's mean shift is negative from the blank and positive from the stack with no layer, so the calculation doesn't show which way it moves a threshold.", "threshold_shift_of_all_cells_V": {"mean": -0.203, "standard_error": 0.084, "cells": 128, "mean_from_the_stack_with_no_layer": 0.062}, "r2SCAN": {"vacuum_step_hafnia_less_silica_eV": -0.721, "slab_gap_eV": 3.643, "highest_filled_state_shares": {"O": 0.95, "Si": 0.0, "Hf": 0.04, "Ti": 0.0, "Mg": 0.0}, "lowest_empty_state_shares": {"O": 0.21, "Si": 0.01, "Hf": 0.04, "Ti": 0.73, "Mg": 0.0}, "threshold_shift_V": -0.939, "largest_force_left_eV_per_angstrom": 0.053, "dopants": {"Mg": {"effective_coordination_number": 3.73, "oxygen_bond_angstrom": 1.954, "share_of_its_oxygens_on_Si": 0.27, "share_of_its_oxygens_on_Hf": 0.67}, "Ti": {"effective_coordination_number": 4.54, "oxygen_bond_angstrom": 1.891, "share_of_its_oxygens_on_Si": 0.38, "share_of_its_oxygens_on_Hf": 0.62}}, "Si_O_Si_bridges": 41, "oxygens_on_one_Si": 13, "O_O_bonds": 0}, "structure_from_the_learned_potentials": {"cell_angstrom": [10.5, 10.5, 29.0], "elements": "O O O O O O Si O O O O Si O Si O O O O O O Si Si O O O Si O O Si Si O O Si O O O Si Si O O O Si O Si O Si O O O O O Si Si Si O O Si Si O Si O Si O Si O O O Si O O O Si O Hf Hf O O Hf O Hf Hf O O Hf O O Hf O O O O O Hf Hf Hf O O O O O O Hf O Hf O O O Hf O Hf O Hf Hf Hf O O Hf O O O O O O Hf O O O O O O O O Hf O O O Hf Hf O O Hf Hf O O O Ti O O O O O Ti O Ti Mg O O O Mg Mg Ti O Mg O", "tags": "01110010100100101010101110010100001011001011010001100111001001001101110112221122112222222111111122212222122211122111112121111222112112212122211111111111111111111111", "positions_angstrom": [[5.513, 0.102, 5.78], [9.706, 0.696, 10.133], [1.011, 8.063, 10.959], [6.137, 7.396, 10.897], [1.048, 9.253, 6.543], [4.401, 6.578, 8.668], [4.24, 4.019, 9.693], [0.268, 1.223, 5.738], [5.737, 1.752, 12.416], [9.171, 1.807, 7.725], [7.974, 6.078, 5.61], [0.466, 6.701, 16.065], [6.774, 4.021, 6.589], [9.333, 6.546, 8.352], [8.14, 0.605, 12.333], [2.059, 8.61, 8.857], [9.068, 8.884, 11.269], [5.366, 3.629, 8.67], [9.379, 6.676, 9.932], [2.837, 3.448, 9.23], [5.078, 7.725, 9.683], [8.251, 4.642, 6.389], [4.646, 4.727, 10.969], [10.192, 6.543, 12.35], [7.132, 7.187, 15.853], [6.03, 10.327, 8.794], [4.247, 4.987, 6.626], [6.439, 0.266, 10.273], [10.263, 1.562, 8.877], [2.318, 8.819, 10.418], [8.074, 7.434, 7.797], [4.642, 2.486, 6.371], [9.298, 1.867, 6.104], [9.106, 3.44, 5.667], [0.13, 0.018, 12.615], [2.879, 0.58, 6.279], [6.485, 0.488, 11.903], [1.104, 5.708, 12.318], [4.71, 0.629, 8.253], [7.489, 8.835, 5.684], [2.188, 1.212, 13.624], [4.408, 0.924, 6.663], [2.423, 6.537, 12.718], [1.785, 10.424, 12.772], [7.22, 0.104, 7.74], [8.259, 7.684, 14.756], [5.75, 8.758, 8.556], [9.016, 5.047, 7.778], [2.831, 7.26, 6.722], [1.473, 2.617, 11.629], [2.338, 10.228, 11.226], [1.318, 0.357, 6.659], [1.547, 7.996, 7.449], [1.462, 3.522, 10.318], [8.473, 3.995, 16.927], [1.365, 5.083, 10.788], [7.268, 7.373, 6.364], [4.265, 6.544, 7.046], [6.07, 9.546, 12.529], [5.257, 3.793, 7.058], [1.049, 0.831, 8.196], [6.174, 7.932, 12.505], [5.643, 7.14, 6.404], [7.098, 10.354, 6.128], [7.53, 7.432, 13.273], [3.828, 8.249, 10.577], [0.276, 7.023, 7.732], [9.426, 10.447, 11.538], [4.838, 7.338, 13.222], [0.258, 3.029, 9.364], [8.124, 0.929, 5.466], [9.989, 7.561, 11.13], [0.624, 2.875, 18.148], [0.421, 1.813, 23.103], [0.421, 7.068, 23.101], [5.674, 2.966, 23.524], [6.66, 1.57, 18.362], [7.556, 3.527, 18.807], [9.175, 8.217, 23.526], [9.172, 9.653, 21.997], [0.129, 1.202, 19.502], [9.372, 9.849, 19.868], [2.166, 8.215, 23.527], [7.421, 7.069, 23.106], [7.421, 0.564, 21.516], [3.92, 0.563, 21.514], [2.171, 4.402, 22.004], [5.672, 8.217, 23.534], [9.172, 5.775, 23.475], [5.786, 4.119, 19.865], [8.759, 1.89, 19.43], [4.247, 2.637, 15.544], [5.584, 8.174, 17.097], [5.376, 1.591, 16.773], [0.523, 8.611, 18.786], [9.635, 7.175, 19.247], [7.425, 3.29, 21.71], [3.921, 5.815, 21.519], [0.424, 5.806, 21.522], [1.695, 6.988, 19.196], [0.423, 3.28, 21.712], [3.921, 7.066, 23.106], [5.668, 0.526, 23.471], [2.17, 9.651, 21.996], [9.874, 2.317, 14.245], [0.421, 8.53, 21.703], [2.174, 5.773, 23.476], [5.673, 4.406, 22.0], [4.695, 7.221, 18.64], [7.465, 0.068, 19.343], [2.433, 9.363, 19.839], [5.671, 9.654, 22.002], [9.175, 4.404, 22.003], [4.983, 5.186, 18.334], [6.979, 5.744, 18.232], [9.13, 4.504, 19.836], [10.147, 3.085, 16.329], [9.631, 6.806, 15.063], [2.169, 2.962, 23.532], [0.289, 5.398, 17.073], [3.922, 3.289, 21.715], [3.906, 1.978, 18.245], [2.158, 1.641, 19.9], [3.802, 0.295, 19.336], [9.307, 1.307, 16.499], [9.17, 0.523, 23.47], [3.922, 8.537, 21.717], [0.421, 0.556, 21.518], [5.579, 10.017, 19.993], [0.739, 0.008, 18.161], [7.42, 5.816, 21.522], [4.792, 10.136, 17.487], [3.249, 4.396, 15.544], [9.172, 2.965, 23.529], [5.669, 5.775, 23.474], [7.194, 8.818, 18.296], [7.422, 1.82, 23.099], [0.293, 5.524, 19.179], [7.42, 8.537, 21.715], [2.17, 0.521, 23.468], [3.92, 1.816, 23.1], [8.522, 0.746, 14.808], [6.801, 4.275, 14.607], [3.213, 4.402, 17.65], [0.841, 4.511, 13.33], [2.385, 3.069, 18.732], [2.236, 9.124, 13.642], [4.009, 4.388, 13.769], [6.691, 1.226, 15.247], [4.18, 8.311, 15.611], [1.968, 6.476, 15.338], [1.055, 2.712, 13.556], [1.517, 3.283, 15.41], [3.152, 7.728, 14.297], [3.352, 7.462, 20.013], [2.006, 4.417, 19.91], [4.998, 5.726, 16.294], [6.02, 3.638, 17.262], [4.142, 5.701, 12.452], [5.42, 2.953, 13.882], [6.864, 5.062, 16.107], [8.549, 9.275, 14.864], [7.733, 7.08, 19.418], [0.503, 8.078, 16.893]]}, "structure_after_r2SCAN": {"cell_angstrom": [10.5, 10.5, 29.0], "elements": "O O O O O O Si O O O O Si O Si O O O O O O Si Si O O O Si O O Si Si O O Si O O O Si Si O O O Si O Si O Si O O O O O Si Si Si O O Si Si O Si O Si O Si O O O Si O O O Si O Hf Hf O O Hf O Hf Hf O O Hf O O Hf O O O O O Hf Hf Hf O O O O O O Hf O Hf O O O Hf O Hf O Hf Hf Hf O O Hf O O O O O O Hf O O O O O O O O Hf O O O Hf Hf O O Hf Hf O O O Ti O O O O O Ti O Ti Mg O O O Mg Mg Ti O Mg O", "tags": "01110010100100101010101110010100001011001011010001100111001001001101110112221122112222222111111122212222122211122111112121111222112112212122211111111111111111111111", "positions_angstrom": [[5.513, 0.102, 5.78], [9.696, 0.686, 10.126], [1.015, 8.001, 10.941], [6.132, 7.331, 10.864], [1.048, 9.253, 6.543], [4.401, 6.578, 8.668], [4.25, 3.962, 9.714], [0.268, 1.223, 5.738], [5.672, 1.625, 12.379], [9.171, 1.807, 7.725], [7.974, 6.078, 5.61], [0.387, 6.395, 15.997], [6.774, 4.021, 6.589], [9.333, 6.546, 8.352], [8.114, 0.516, 12.326], [2.059, 8.61, 8.857], [9.062, 8.843, 11.214], [5.366, 3.629, 8.67], [9.376, 6.628, 9.928], [2.837, 3.448, 9.23], [5.08, 7.718, 9.673], [8.251, 4.642, 6.389], [4.686, 4.647, 10.99], [10.172, 6.517, 12.347], [7.079, 6.922, 15.789], [6.03, 10.327, 8.794], [4.247, 4.987, 6.626], [6.46, 0.211, 10.273], [10.263, 1.562, 8.877], [2.314, 8.779, 10.42], [8.074, 7.434, 7.797], [4.642, 2.486, 6.371], [9.298, 1.867, 6.104], [9.106, 3.44, 5.667], [0.09, -0.055, 12.607], [2.879, 0.58, 6.279], [6.465, 0.378, 11.904], [1.036, 5.612, 12.307], [4.71, 0.629, 8.253], [7.489, 8.835, 5.684], [2.163, 1.116, 13.604], [4.408, 0.924, 6.663], [2.383, 6.406, 12.696], [1.746, 10.319, 12.784], [7.22, 0.104, 7.74], [8.214, 7.445, 14.712], [5.75, 8.758, 8.556], [9.016, 5.047, 7.778], [2.831, 7.26, 6.722], [1.511, 2.551, 11.584], [2.309, 10.173, 11.244], [1.318, 0.357, 6.659], [1.547, 7.996, 7.449], [1.461, 3.491, 10.303], [8.416, 3.682, 16.862], [1.318, 5.041, 10.767], [7.268, 7.373, 6.364], [4.265, 6.544, 7.046], [6.066, 9.433, 12.525], [5.257, 3.793, 7.058], [1.049, 0.831, 8.196], [6.137, 7.815, 12.48], [5.643, 7.14, 6.404], [7.098, 10.354, 6.128], [7.483, 7.262, 13.224], [3.834, 8.246, 10.57], [0.276, 7.023, 7.732], [9.403, 10.4, 11.506], [4.788, 7.234, 13.173], [0.244, 3.027, 9.353], [8.124, 0.929, 5.466], [9.989, 7.522, 11.116], [0.58, 2.529, 18.067], [0.353, 1.364, 23.002], [0.354, 6.619, 23.0], [5.606, 2.517, 23.424], [6.595, 1.206, 18.251], [7.501, 3.129, 18.721], [9.108, 7.768, 23.425], [9.105, 9.204, 21.896], [0.072, 0.84, 19.43], [9.292, 9.442, 19.772], [2.099, 7.766, 23.426], [7.353, 6.62, 23.005], [7.353, 0.114, 21.416], [3.853, 0.114, 21.414], [2.104, 3.953, 21.903], [5.604, 7.768, 23.433], [9.104, 5.326, 23.374], [5.732, 3.689, 19.776], [8.686, 1.481, 19.339], [4.216, 2.398, 15.469], [5.52, 7.807, 17.044], [5.316, 1.265, 16.665], [0.446, 8.237, 18.749], [9.572, 6.768, 19.179], [7.357, 2.841, 21.609], [3.854, 5.366, 21.418], [0.357, 5.357, 21.421], [1.617, 6.594, 19.119], [0.355, 2.831, 21.611], [3.853, 6.616, 23.005], [5.601, 0.076, 23.37], [2.103, 9.201, 21.895], [9.828, 2.16, 14.196], [0.354, 8.081, 21.602], [2.106, 5.324, 23.375], [5.605, 3.957, 21.899], [4.658, 6.853, 18.605], [7.39, -0.306, 19.247], [2.381, 8.961, 19.741], [5.603, 9.205, 21.901], [9.108, 3.955, 21.902], [4.942, 4.821, 18.302], [6.927, 5.385, 18.181], [9.084, 4.069, 19.744], [10.123, 2.845, 16.253], [9.551, 6.516, 15.008], [2.102, 2.513, 23.432], [0.222, 5.063, 16.97], [3.854, 2.839, 21.614], [3.841, 1.59, 18.14], [2.105, 1.262, 19.819], [3.74, -0.099, 19.232], [9.329, 1.038, 16.425], [9.103, 0.074, 23.369], [3.855, 8.088, 21.616], [0.353, 0.107, 21.417], [5.511, 9.622, 19.892], [0.686, -0.364, 18.113], [7.353, 5.367, 21.421], [4.755, 9.782, 17.387], [3.236, 4.168, 15.525], [9.104, 2.516, 23.428], [5.602, 5.326, 23.373], [7.129, 8.438, 18.216], [7.354, 1.37, 22.998], [0.228, 5.128, 19.108], [7.353, 8.088, 21.614], [2.102, 0.072, 23.367], [3.853, 1.366, 22.999], [8.531, 0.499, 14.75], [6.758, 4.048, 14.547], [3.179, 4.058, 17.605], [0.708, 4.398, 13.276], [2.345, 2.682, 18.651], [2.139, 9.0, 13.644], [3.932, 4.22, 13.728], [6.697, 0.929, 15.195], [4.077, 8.015, 15.587], [1.886, 6.23, 15.271], [1.005, 2.598, 13.498], [1.482, 3.114, 15.321], [3.037, 7.553, 14.264], [3.275, 7.066, 19.918], [1.948, 4.023, 19.826], [4.969, 5.461, 16.284], [5.965, 3.31, 17.18], [4.108, 5.574, 12.47], [5.347, 2.802, 13.827], [6.851, 4.774, 16.075], [8.553, 9.024, 14.827], [7.672, 6.734, 19.34], [0.414, 7.747, 16.854]]}, "run_times": ["melt and quench of 2 cells with the learned potential PET-MAD, 64 runs (164 atoms): 3,174 to 5,339 s each on 4 vCPUs (AMD EPYC, Intel Xeon).", "r²SCAN relaxation, 128 runs (164 atoms): 105 to 850 s each on 16 vCPUs (AMD EPYC, Intel Xeon).", "HSE06 single point, 4 runs (164 atoms): 424 to 1,184 s each on 16 vCPUs (AMD EPYC, Intel Xeon)."]}